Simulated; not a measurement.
{"formula": "Ba2Pt6ZnSi", "space_group": "R-3m", "property": "relaxed structure and formation energy", "method": {"name": "r²SCAN", "program": "our DFT code", "known_error": "On alloys and other crystals with few anions or none in our tests, it missed measured formation enthalpies by 0.05 eV per atom and volumes by 1.5% on average. Its competing phases and elements may have used any of our builds. Put on one zero, their energies agreed within 0.13 meV per atom in nine of ten, but about one magnetic run in fifty ended in another state."}, "notes": ["A learned potential took the relaxation's first steps, and DFT finished it. No distortion of lower symmetry was looked for, except any that an order of spins or orbitals brings, so the crystal may be unstable against one.", "The values with spin–orbit coupling rest on a further run, with no atom moved. All the others leave it out. In our tests on six compounds, our DFT code and VASP differed by 0.01 eV per atom on average in the coupling's effect on the formation energy.", "The hull is built from a list of measured and predicted phases of these elements, in the same method. Most of those were relaxed by a learned potential and then loosely by DFT, which in a few left the potential's cell as it was.", "In our tests the cohesive energies of 22 transition metals missed by 0.4 eV per atom on average, and a compound carries its elements' errors in proportion.", "The states at the Fermi level are averaged over about 0.1 eV.", "The formation energy is relative to bcc Ba, fcc Pt, hcp Zn and diamond Si.", "Our list of phases has no other structure of this formula, so none was compared."], "values": {"formation_energy_eV_per_atom": -0.8, "energy_above_hull_meV_per_atom": 47, "cohesive_energy_eV_per_atom": 5.23, "band_gap_eV": 0.0, "states_at_fermi_level_per_eV_per_atom": 0.2, "unenhanced_sommerfeld_coefficient_mJ_per_K2_per_mol_of_atoms": 0.47, "density_g_per_cm3": 11.92, "volume_Å3_per_atom": 21.43, "magnetic_order": "none", "formation_energy_with_spin_orbit_eV_per_atom": -0.762, "band_gap_with_spin_orbit_eV": 0.0, "states_at_fermi_level_with_spin_orbit_per_eV_per_atom": 0.18, "dimensions_of_bonding": 3, "is_polar": false, "nearest_neighbours_Å": {"Pt–Si": 2.39, "Pt–Zn": 2.58, "Ba–Pt": 3.31}, "neighbours": {"Ba": "12 Pt (3 at 3.31 and 9 at 3.58 Å), 1 Si at 3.56 Å, 3 Zn at 3.87 Å and 3 Ba at 4.06 Å", "Pt": "1 Si at 2.39 Å, 1 Zn at 2.58 Å, 4 Pt (2 at 2.68 and 2 at 2.75 Å) and 4 Ba (1 at 3.31 and 3 at 3.58 Å)", "Zn": "6 Pt at 2.58 Å and 6 Ba at 3.87 Å [icosahedron]", "Si": "6 Pt at 2.39 Å and 2 Ba at 3.56 Å"}, "lowest_mixture_of_other_formulas": [{"formula": "Ba2Pt4Si", "space_group": "I-4m2", "share_of_atoms": 0.35, "formation_energy_eV_per_atom": -0.989, "structure_is_from": "our own calculations"}, {"formula": "BaPt2", "space_group": "Fd-3m", "share_of_atoms": 0.3, "formation_energy_eV_per_atom": -0.863, "structure_is_from": "the Materials Project"}, {"formula": "PtZn", "space_group": "P4/mmm", "share_of_atoms": 0.2, "formation_energy_eV_per_atom": -0.632, "structure_is_from": "the Materials Project"}, {"formula": "Pt2Si", "space_group": "I4/mmm", "share_of_atoms": 0.15, "formation_energy_eV_per_atom": -0.769, "structure_is_from": "the Materials Project"}], "energy_above_that_mixture_meV_per_atom": 47}, "structure": {"cell": {"a": 6.586, "c": 17.114}, "sites": [["Ba", "6c", 0, 0, 0.2919], ["Pt", "18h", 0.1356, 0.8644, 0.1206], ["Zn", "3a", 0, 0, 0], ["Si", "3b", 0, 0, 0.5]], "relaxed_in": "r²SCAN", "before_relaxation": {"source": "a calculated one from the Alexandria database", "space_group": "R-3m", "cell": {"a": 6.641, "c": 17.312}, "sites": [["Ba", "6c", 0, 0, 0.2915], ["Pt", "18h", 0.1359, 0.8641, 0.1205], ["Zn", "3a", 0, 0, 0], ["Si", "3b", 0, 0, 0.5]]}}, "notes_on_the_results": {"notes": ["No lower state came from starting with parallel spins.", "It has no gap, as the valence and conduction bands overlap, by at least 0.47 eV.", "With spin–orbit coupling it has no gap, as the valence and conduction bands overlap by at least 0.54 eV. Without it there is none, as they overlap by at least 0.47 eV. The two overlaps come from different k-points, so a change in them needn't all be the coupling's."]}, "run_times": {"relaxation_and_ground_state": ["The learned potential PET-MAD, first guess at the structure, which DFT may not use (10 atoms): 11 s on 4 vCPUs (AMD EPYC).", "Our DFT code, r²SCAN single point, 5 runs (10 atoms): from 12 s (162 k-points, light settings) to 22 s (432 k-points) on 4 vCPUs (AMD EPYC), summing to 82 s.", "Our DFT code, r²SCAN relaxation, 2 runs (10 atoms): 9 s (6×6×6 k-mesh, 5 steps) and 12 s (432 k-points, 4 steps) on 16 vCPUs (AMD EPYC).", "Our DFT code, r²SCAN single point with band energies, 2 runs (10 atoms, 6×6×6 k-mesh): 13 s (bands at 111 k-points) and 16 s (bands at 367 k-points) on 16 vCPUs (AMD EPYC).", "Our DFT code, r²SCAN single point with band energies, 2 runs (10 atoms, 6×6×6 k-mesh): 19 s (bands at 22 k-points) and 26 s (bands at 44 k-points) on 4 vCPUs (AMD EPYC).", "Our DFT code, r²SCAN single point with density of states (10 atoms, 108 k-points, 864-point k-mesh for the density of states): 14 s on 16 vCPUs (AMD EPYC).", "Our DFT code, r²SCAN+SOC single point with density of states (10 atoms, 108 k-points, 864-point k-mesh for the density of states): 25 s on 16 vCPUs (AMD EPYC).", "Our DFT code, r²SCAN+SOC single point with band energies (10 atoms, 108 k-points, bands at 11 k-points): 10 s on 16 vCPUs (AMD EPYC).", "Together these used 36 vCPU-minutes."]}}